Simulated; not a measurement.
{"formula": "WMo3Te6Se2", "space_group": "P-6m2", "property": "relaxed structure and formation energy", "method": {"name": "r²SCAN+rVV10", "program": "our DFT code", "known_error": "On layered crystals in our tests, it missed measured formation enthalpies by 0.08 eV per atom and volumes by 1.9% on average. Its competing phases and elements may have used any of our builds. Put on one zero, their energies agreed within 0.13 meV per atom in nine of ten, but about one magnetic run in fifty ended in another state."}, "notes": ["A learned potential took the relaxation's first steps, and DFT finished it. No distortion of lower symmetry was looked for, except any that an order of spins or orbitals brings, so the crystal may be unstable against one.", "The values with spin–orbit coupling rest on a further run, with no atom moved. All the others leave it out. In our tests on six compounds, our DFT code and VASP differed by 0.01 eV per atom on average in the coupling's effect on the formation energy.", "The hull is built from a list of measured and predicted phases of these elements, in the same method. Most of those were relaxed by a learned potential and then loosely by DFT, which in a few left the potential's cell as it was.", "In our tests the cohesive energies of 22 transition metals missed by 0.4 eV per atom on average, and a compound carries its elements' errors in proportion.", "A label such as Mo1 counts that element's sites, in the structure's order.", "The formation energy is relative to bcc W, bcc Mo, trigonal Te and trigonal Se.", "Without spin–orbit coupling, a narrow gap in r²SCAN+rVV10 of a compound of Sb, Te, Hg or Tl can be too wide as well as too narrow."], "caution": "Some of these results are doubtful; see the notes after them.", "structure": {"cell": {"a": 3.474, "c": 27.917}, "sites": [["W", "1a", 0, 0, 0], ["Mo", "1b", 0, 0, 0.5], ["Mo", "2h", "1/3", "2/3", 0.2434], ["Te", "2g", 0, 0, 0.1783], ["Te", "2g", 0, 0, 0.3086], ["Te", "2h", "1/3", "2/3", 0.4348], ["Se", "2h", "1/3", "2/3", 0.0576]], "relaxed_in": "r²SCAN+rVV10", "before_relaxation": {"source": "a calculated one from the Alexandria database", "space_group": "P-6m2", "cell": {"a": 3.492, "c": 29.477}, "sites": [["W", "1a", 0, 0, 0], ["Mo", "1b", 0, 0, 0.5], ["Mo", "2h", "1/3", "2/3", 0.2449], ["Te", "2g", 0, 0, 0.1827], ["Te", "2g", 0, 0, 0.3072], ["Te", "2h", "1/3", "2/3", 0.4378], ["Se", "2h", "1/3", "2/3", 0.0551]]}}, "values": {"formation_energy_eV_per_atom": -0.357, "energy_above_hull_meV_per_atom": 27, "cohesive_energy_eV_per_atom": 4.26, "band_gap_eV": 0.51, "gap_is_direct": true, "least_direct_gap_eV": 0.51, "density_g_per_cm3": 7.94, "volume_Å3_per_atom": 24.32, "magnetic_order": "none", "formation_energy_with_spin_orbit_eV_per_atom": -0.344, "band_gap_with_spin_orbit_eV": 0.43, "least_direct_gap_with_spin_orbit_eV": 0.43, "dimensions_of_bonding": 2, "is_polar": false, "nearest_neighbours_Å": {"W–Se": 2.57, "Mo–Te": 2.71}, "neighbours": {"W": "6 Se at 2.57 Å and 6 W at 3.47 Å [WSe₆ trigonal prism]", "Mo1 and Mo2": "6 Te at 2.71 Å [MoTe₆ trigonal prism]", "Te1, Te2 and Te3": "3 Mo at 2.71 Å", "Se": "3 W at 2.57 Å"}, "shortest_distances_of_other_pairs_Å": {"Mo–Mo": 3.47}, "lowest_mixture_of_other_formulas": [{"formula": "MoTe2", "space_group": "P6_3/mmc", "share_of_atoms": 0.75, "formation_energy_eV_per_atom": -0.306, "structure_is_from": "the Materials Project"}, {"formula": "WSe2", "space_group": "P6_3/mmc", "share_of_atoms": 0.25, "formation_energy_eV_per_atom": -0.614, "structure_is_from": "the Materials Project"}], "energy_above_that_mixture_meV_per_atom": 27}, "notes_on_the_results": {"notes": ["With a gap as narrow as this crystal's, r²SCAN+rVV10 can put the wrong valley lowest, as it does in Ge.", "Through its 6 Se, W shares edges with 6 W. Through its 6 Te, each Mo shares edges with 6 Mo.", "The strongest bonds, judged by their lengths, form layers, and the shortest contact between those is Te–Se at 3.92 Å.", "Another structure of this formula, one from the Materials Project in space group P3m1, lies 21 meV per atom above the crystal.", "No moments survive from a start with parallel spins.", "The band gap is direct, at K. The valence bands are as high at Γ, to within 0.01 eV.", "Spin–orbit coupling changes the gap by at most a third, and on average narrows the direct gaps by under a third of the least one, so the bands are taken not to be inverted by it."]}, "run_times": {"relaxation_and_ground_state": ["The learned potential PET-MAD, first guess at the structure, which DFT may not use (12 atoms): 24 s on 4 vCPUs (AMD EPYC).", "Our DFT code, r²SCAN+rVV10 single point, 3 runs (12 atoms): from 11 s (49 k-points) to 23 s (216 k-points) on 4 vCPUs (AMD EPYC), summing to 54 s.", "Our DFT code, r²SCAN+rVV10 relaxation (12 atoms, 64 k-points, 7 steps): 27 s on 4 vCPUs (AMD EPYC).", "Our DFT code, r²SCAN+rVV10 relaxation (12 atoms, 242 k-points, 2 steps): 14 s on 16 vCPUs (AMD EPYC).", "Our DFT code, r²SCAN+rVV10 single point with band energies (12 atoms, 162 k-points, bands at 61 k-points): 14 s on 16 vCPUs (AMD EPYC).", "Our DFT code, r²SCAN+rVV10 single point with band energies (12 atoms, 162 k-points, bands at 7 k-points): 21 s on 4 vCPUs (AMD EPYC).", "Our DFT code, r²SCAN+rVV10+SOC single point with band energies, 2 runs (12 atoms, 49 k-points): 14 s (bands at 8 k-points) and 14 s (with a search for the band edges over many further k-points) on 16 vCPUs (AMD EPYC).", "Together these used 23 vCPU-minutes."]}}